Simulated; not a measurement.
{"formula": "Rb2Mg5As4", "space_group": "Cmcm", "property": "point defect", "of": {"defect": "Cu on Mg's site", "site": ["Mg", "8g", 0.1441, 0.3741, 0.25]}, "method": {"name": "r²SCAN+rVV10 supercell at one k-point, searched from several starting structures in PBEsol, corrected for its size, and set against HSE06's band edges", "program": "VASP 6.6.1, with our DFT code for the band edges and the permittivity, and pydefect 0.10.1 for the correction", "known_error": "Twenty-nine levels of Ti to Cu, nearly all in tetrahedral semiconductors, were 0.2 eV from measured ones on average, but both in gaps of over 3.5 eV were 0.8 too high, and localised holes were up to 0.8 eV too deep; formation energies were 0.5 eV off for Schottky and Frenkel pairs, nearly all in halides, and a like calculation of neutral oxygen vacancies was 0.8 eV off."}, "notes": ["Charges from +3 to −3 were calculated, in a supercell of 66 atoms whose images lie 12.2 Å apart. There, at one mean-value k-point, away from Γ, VASP relaxed 23 defect structures with PBEsol, and then, with r²SCAN+rVV10, the best at each charge that the defect held. A relaxation stops, often at its first step in the second functional, once it is predicted to gain under 4 meV more in the first or 8 meV in the second, and that gain is counted. One that runs out of steps may have up to 50 meV left. The size correction (after Kumagai and Oba) uses a static permittivity of 11.1 to 12.8 by axis. Of three sites it is on the one that is lowest at a charge of −1, by 0.01 and 0.05 eV in PBEsol. Its other charges were started only there, and on another site its levels may differ.", "Where Cu has a partly filled d or f shell, its levels are less sure, since r²SCAN misplaces such a shell.", "Only the nearest neighbours are listed, so longer bonds may be left out.", "The remaining notes are on the crystal's structure and ground state.", "The gap in r²SCAN+rVV10 is typically 20 to 30% too narrow, by our tests."], "caution": "Some of these results are doubtful; see the notes after them.", "structure": {"cell": {"a": 12.218, "b": 7.332, "c": 12.309}, "sites": [["Rb", "8e", 0.2123, 0, 0], ["Mg", "4c", 0, 0.0061, 0.25], ["Mg", "8f", 0, 0.3588, 0.6093], ["Mg", "8g", 0.1441, 0.3741, 0.25], ["As", "8f", 0, 0.2726, 0.0964], ["As", "8g", 0.1567, 0.7452, 0.25]], "relaxed_in": "r²SCAN+rVV10", "starting_structure": "a guess, made by putting other elements into another crystal's structure, and relaxing or resizing it with learned potentials"}, "values": {"host_band_gap_eV": 2.1, "stable_charges": [0, -1], "further_charges_may_be_stable": true, "transition_levels": [{"charges": "0/-1", "above_valence_band_eV": 0.77, "below_conduction_band_eV": 1.33, "kind": "hole localised at the defect"}], "formation_energy_with_fermi_level_at_valence_band_top_eV": {"0": 0.94, "-1": 1.72}, "formation_energy_with_fermi_level_in_mid_gap_eV": 0.66, "growth_for_these_energies": {"favours_the_defect": "most", "chemical_potentials_from_elements_at_0_K_eV": {"Cu": 0.0, "Mg": -1.24}, "in_equilibrium_with": ["solid RbMgAs (structure by analogy)", "solid Rb₃As₇ from the Materials Project", "solid RbCu₈As₄ (structure by analogy)"]}, "unpaired_electrons": {"0": 1, "-1": 0}, "capture_of_a_carrier": {"charge_before": 0, "captures": "electron", "zero_phonon_line_eV": 1.33, "relaxation_energy_eV": 0.23, "mean_phonon_energy_meV": 28, "huang_rhys_factor": 8.2, "classical_barrier_to_nonradiative_capture_eV": 1.28, "emission_peak_if_radiative_eV": 1.1, "emission_width_at_300_K_eV": 0.27}}, "ground_state": {"method": "r²SCAN+rVV10", "program": "our DFT code", "energy_above_hull_meV_per_atom": 0, "magnetic_order": "none"}, "notes_on_the_results": {"notes": ["Aligned by the mean electrostatic potential, HSE06's valence-band top lies 0.23 eV below r²SCAN+rVV10's, and its conduction-band bottom 0.08 eV below r²SCAN+rVV10's, whose gap is 1.95 eV with the supercell's settings. Unless it is said below, a deep level stays put while those edges move, so its depth changes by that edge's shift.", "At the level (0/−1) the hole is localised on a single Cu (one with 4 As neighbours). Its energy is taken from the orbital that it empties, in the distorted cell with that orbital filled, since r²SCAN would spread it out, and moves with the valence-band top from r²SCAN to HSE06. It isn't known whether the defect can turn positive, since no starting structure put a second hole into the first one's distortion.", "At a charge of −1, it has 4 As at 2.60 to 2.69 Å and 3 Mg at 2.93 to 3.04 Å, where Mg had 4 As at 2.61 to 2.73 Å and 3 Mg at 3.15 to 3.22 Å. At a charge of 0 the defect has the localised hole. 50% of its orbital is on one Cu, with 24% in all on two As nearby. The Cu's 4 bonds to As, of 2.60 to 2.69 Å, shorten by between 0.03 and 0.07 Å.", "At a charge of 0 the defect can capture an electron from the conduction-band bottom, which frees 1.33 eV. The atoms then move, by 1.8 amu^½ Å in mass-weighted distance, and give 0.23 eV to phonons, so the emission peaks at 1.10 eV. Of that relaxation, 0.09 eV is the correction for the cell's size, mostly for the ions' polarisation beyond it. The motion and its forces are only those within the cell. By the forces that set off that motion, the phonons' mean energy is 28 meV, and so the Huang–Rhys factor is 8.2. That makes the band 0.19 eV wide at half its height in the cold, and 0.27 eV at 300 K. The two states' parabolas cross 1.3 eV up, which is the classical barrier to capture without light. Any error in HSE06's gap passes into these energies. Stiff modes rule the phonons' mean energy, so the Huang–Rhys factor is a lower bound. This isn't the light of a transition within Cu's own d or f shells, which wasn't calculated. In our tests in GaN, this method's emission peaks were 0.15 to 0.9 eV too low.", "These further numbers aren't settled. A state at a charge of +1 isn't counted, since this method can't put a further, loosely held hole on the same footing as the trapped first one. If it is counted, then by r²SCAN+rVV10's own states, at +3, +2, +1, 0 and −1, without the trapped one, (+1/0) lies 0.22 eV above the valence-band top.", "With the Fermi level less than 0.39 eV below the conduction-band bottom its energy is below zero, so it would form until it had pushed the Fermi level back."]}, "run_times": {"this_property": ["Our DFT code, r²SCAN single point (22 atoms, 16 k-points): 16 s on 4 vCPUs (Intel Xeon).", "Our DFT code, r²SCAN single point (22 atoms, 81 k-points): 9 s on 16 vCPUs (AMD EPYC).", "Our DFT code, r²SCAN single point with band energies, 2 runs (22 atoms, 16 k-points): 6 s (bands at 17 k-points) and 18 s (bands at 43 k-points) on 16 vCPUs.", "Our DFT code, r²SCAN single point with band energies, 2 runs (22 atoms): 28 s (16 k-points, bands at 8 k-points) and 37 s (32 k-points, bands at 4 k-points) on 4 vCPUs (Intel Xeon).", "Our DFT code, HSE06 single point with band energies (22 atoms, 24 k-points, bands at 1 k-point): 1.9 min on 32 vCPUs (Intel Xeon).", "Our DFT code, r²SCAN DFPT Γ-point phonons, permittivity and Born charges with their ground state (22 atoms, 32 k-points, further k-points of its own for the field's response): 2.5 min on 16 vCPUs (AMD EPYC).", "pydefect, finite-size charge corrections, 33 runs: 2 to 3 s each on 4 vCPUs (AMD EPYC), summing to 82 s.", "Its runs, timed or not, include those on the perfect crystal, and any on an element, but not those behind its hull of competing phases."]}}